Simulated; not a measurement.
{"formula": "TlPbSbCl6", "space_group": "P-31c", "property": "band gap", "method": {"name": "HSE06, without phonons or spin–orbit coupling, but for the values that name the coupling", "program": "dft", "known_error": "In our tests on ten halides of Tl or Pb, HSE06 without spin–orbit coupling missed the measured gap by 0.3 eV on average, either way."}, "notes": ["The change that spin–orbit coupling makes to the gap is from HSE06 made self-consistent with it.", "In our tests on five halides of Tl or Pb, HSE06's gap with the coupling was 0.4 to 1.0 eV narrower than the measured one."], "structure": {"cell": {"a": 7.251, "c": 12.913}, "sites": [["Tl", "2b", 0, 0, 0], ["Pb", "2c", "1/3", "2/3", 0.25], ["Sb", "2d", "2/3", "1/3", 0.25], ["Cl", "12i", 0.0241, 0.38, 0.6295]], "relaxed_in": "r²SCAN+rVV10", "starting_structure": "a calculated one from the Alexandria database"}, "values": {"band_gap_eV": 3.25, "gap_type": "direct", "valence_top_at": "Γ", "conduction_bottom_at": "Γ", "least_direct_gap_eV": 3.25, "band_gap_with_spin_orbit_eV": 2.98, "least_direct_gap_with_spin_orbit_eV": 2.98}, "ground_state": {"method": "r²SCAN+rVV10", "program": "dft", "energy_above_hull_meV_per_atom": 76, "band_gap_eV": 2.77, "band_gap_with_spin_orbit_eV": 2.5, "magnetic_order": "none"}, "run_times": {"this_property": ["HSE06 single point with band energies (18 atoms, 32 k-points, bands at 1 k-point): 36 s on 32 vCPUs (Intel Xeon).", "HSE06 single point (18 atoms, 12 k-points): 14 s on 16 vCPUs (Intel Xeon).", "HSE06+SOC single point (18 atoms, 12 k-points): 79 s on 16 vCPUs (Intel Xeon).", "Together these used 44 vCPU-minutes."]}}